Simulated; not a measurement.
{"formula": "Sr2Ag3Sn2", "space_group": "C2/m", "property": "orbital make-up of the electronic states", "method": {"name": "r²SCAN, with Löwdin's projections of the states", "program": "our DFT code", "known_error": "In our tests on 61 crystals, our DFT code and VASP agreed within 0.05 eV on a centre and 1 point on a share nine times in ten, but another choice of orbitals often changes a share by 10 to 60% of itself, and typically moves a centre by 0.1 eV, or by 0.3 for an early metal's d and 0.7 for a metal's p."}, "notes": ["Our DFT code projects the states on free atoms' orbitals, made orthogonal by Löwdin's method, and our own script averages over energy, so counts and shares are approximate.", "A shell's centre is the mean energy of the middle 80% of its filled states, over all its element's atoms, and its marks are the means around their 10% and 90% points. Its count includes its share of the bonds, so a formally empty shell has one too.", "Energies are from the Fermi level, and states are counted down to −12 eV, or −17 for Sn 5s and Sn 5p. A shell may have gaps between its marks, so its centre is a mean and needn't be a level. Weight in a distant band can pull a mark far out, and the centre too.", "Densities of states are of both spins, and are converged to about 5%, except beside narrow peaks and in dips. Those at the Fermi level are averaged over about 0.1 eV, so beside a steep edge they take in its tail.", "The rest of the states lies in shells that aren't named, such as most elements' outer s, or in no orbital, as between the atoms. Most metals' empty p shells aren't projected on, so their neighbours' counts and shares take in part of that weight.", "The empty d shell of Sr is projected on for the shares, and not for the counts.", "The d shell of Sr is wide enough to take in part of the neighbours' states, so its weight at the Fermi level can be too high.", "These states are calculated without spin–orbit coupling, which would split Sn 5p."], "values": {"filled_shells": {"Ag 4d": {"electrons_per_atom": 9.9, "centre_eV": -4.89, "lower_mark_eV": -5.7, "upper_mark_eV": -4.1}, "Sn 5s": {"electrons_per_atom": 1.7, "centre_eV": -7.18, "lower_mark_eV": -8.6, "upper_mark_eV": -2.7}, "Sn 5p": {"electrons_per_atom": 3.6, "centre_eV": -2.07, "lower_mark_eV": -5.1, "upper_mark_eV": -0.5}}, "states_at_the_fermi_level_per_eV_per_atom": 0.24, "mean_states_per_eV_per_atom_in_ranges_from_the_fermi_level": {"−1.5 to 0 eV": 0.49, "−0.3 to 0 eV": 0.27, "0 to 0.3 eV": 0.29, "0 to 1.5 eV": 0.38}, "shares_at_the_fermi_level_percent": {"Sn 5p": 43, "Sr 4d": 33, "Ag 4d": 6, "Sn 5s": 3, "the rest": 16}, "states_at_the_fermi_level_per_eV_per_atom_of_its_element": {"Sr 4d": 0.27, "Ag 4d": 0.03, "Sn 5s": 0.022, "Sn 5p": 0.36}}, "structure": {"cell": {"a": 11.717, "b": 4.717, "c": 7.338, "beta": 115.08}, "sites": [["Sr", "4i", 0.3507, 0, 0.2481], ["Ag", "2a", 0, 0, 0], ["Ag", "4i", 0.0918, 0, 0.4202], ["Sn", "4i", 0.3637, 0, 0.7749]], "relaxed_in": "r²SCAN", "starting_structure": "a calculated one from the Alexandria database"}, "ground_state": {"method": "r²SCAN", "program": "our DFT code", "energy_above_hull_meV_per_atom": 89, "magnetic_order": "none"}, "notes_on_the_results": {"notes": ["Within 1.5 eV of the Fermi level the density of states, per eV and atom and averaged over about 0.1 eV, is highest (0.70) at −1.05 eV. It stays above half of that from −1.98 to −0.38 eV, which reaches beyond those 1.5 eV. Within 1.5 eV of the Fermi level it is lowest (0.24) at the Fermi level."]}, "run_times": {"this_property": ["Our DFT code, r²SCAN single point with density of states, 2 runs (7 atoms, 384 k-points, 2,250-point k-mesh for the density of states): 36 to 53 s each on 16 vCPUs.", "Of these, the runs added for the analysis of the shells (methods run: r²SCAN) used 14 vCPU-minutes.", "Of these, the runs added for the analysis of the Fermi level (methods run: r²SCAN) used 9.6 vCPU-minutes.", "A calculation may also rest on runs that weren't added for it."]}}